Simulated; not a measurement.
{"formula": "CuGa3P2Se2", "space_group": "P-4m2", "property": "dielectric response", "method": {"name": "r²SCAN perturbation theory, at 0 K", "program": "dft"}, "notes": ["In our tests on crystals that have gaps under 1.5 eV and no Pb or Bi, the electronic permittivity was up to 40% off.", "Our six compounds of Cu had electronic permittivities 15 to 38% too high.", "The indices and the reflectance, at normal incidence, hold well below the gap and above the vibrations, and the polarisability is by Clausius and Mossotti's relation. A single permittivity is a mean over directions, and the single index and the reflectance follow from the mean electronic permittivity. The principal indices are listed lowest first, and the birefringence is their spread.", "Tensors have x along a and y in the plane of a and b, and a Born tensor is that of the atom at its site's listed position, with a row for each direction of the field. An element's sites are numbered in the structure's order.", "The listed frequencies are harmonic, at Γ and transverse, with each degenerate set given once. Stability away from Γ wasn't calculated.", "The static permittivity is for a cell that keeps its shape, so it leaves out any part from a piezoelectric strain.", "The remaining notes are on the crystal's structure and ground state.", "r²SCAN puts Cu's and Ag's filled d levels too high, so such a compound's gap is typically 0.6 to 1.1 eV too narrow, and can close."], "caution": "Some of these results are doubtful; see the notes after them.", "structure": {"cell": {"a": 3.884, "c": 11.143}, "sites": [["Cu", "1a", 0, 0, 0], ["Ga", "1d", 0, 0, 0.5], ["Ga", "2f", 0.5, 0.5, 0.2578], ["P", "2g", 0, 0.5, 0.3783], ["Se", "2g", 0, 0.5, 0.8745]], "relaxed_in": "r²SCAN", "starting_structure": "a calculated one, made by putting other elements into a structure from the Materials Project or the Crystallography Open Database and relaxing it with the learned potential PET-OMat"}, "values": {"static_permittivity": 11.6, "electronic_permittivity": 9.42, "ionic_permittivity": 2.16, "refractive_index": 3.07, "principal_refractive_indices": [3.045, 3.045, 3.115], "birefringence": 0.069, "reflectance_below_the_gap": 0.259, "electronic_polarisability_Å3_per_formula_unit": 29.6, "static_permittivity_tensor": [[11.7, 0, 0], [0, 11.7, 0], [0, 0, 11.4]], "electronic_permittivity_tensor": [[9.27, 0, 0], [0, 9.27, 0], [0, 0, 9.7]], "born_charges_e": [{"site": "Cu", "mean": 0.89, "tensor": [[0.89, 0, 0], [0, 0.89, 0], [0, 0, 0.9]]}, {"site": "Ga1", "mean": 2.09, "tensor": [[2.15, 0, 0], [0, 2.15, 0], [0, 0, 1.98]]}, {"site": "Ga2", "mean": 2.42, "tensor": [[2.42, 0, 0], [0, 2.62, 0], [0, 0, 2.21]]}, {"site": "P", "mean": -2.19, "tensor": [[-2.34, 0, 0], [0, -2.16, 0], [0, 0, -2.08]]}, {"site": "Se", "mean": -1.72, "tensor": [[-2.46, 0, 0], [0, -1.12, 0], [0, 0, -1.57]]}], "infrared_active_frequencies_cm-1": [61, 78, 100, 135, 185, 191, 226, 262, 352, 359, 366], "permittivity_that_each_adds": [0.02, 0.03, 0.0, 0.01, 0.1, 0.21, 0.6, 0.14, 0.25, 0.49, 0.3], "other_optical_frequencies_cm-1": [129, 252, 373], "highest_polar_longitudinal_frequency_cm-1": 384}, "ground_state": {"method": "r²SCAN", "program": "dft", "energy_above_hull_meV_per_atom": 8, "magnetic_order": "none"}, "notes_on_the_results": {"notes": ["The k-mesh may be coarse for the vibrations. It wasn't refined further, since a small error in their forces would change the static permittivity by under 4%.", "The least direct gap is only 0.85 eV in r²SCAN, whose gaps are usually too narrow, so the electronic permittivity and the figures that follow from it may be too large. In our tests r²SCAN's ε∞ was 7% above measurement in GaAs, but 29% in Cu₂O, whose band edge has d states.", "Of the 2.16 that the ions add to the mean permittivity, 0.60 comes from the vibration at 226 cm⁻¹ (kinetic energy 52% Se and 48% Ga), 0.49 from that at 359 cm⁻¹ (76% P and 24% Ga) and 0.30 from that at 366 cm⁻¹ (73% P and 27% Ga). The lowest vibration that adds 0.1 or more is at 185 cm⁻¹ (42% Se, 27% Cu and 27% Ga), and adds 0.10. The polar vibrations' mean frequency, weighted by what each adds and taken over inverse squares, is 261 cm⁻¹. That leaves out those under 185 cm⁻¹, which together add only 0.06.", "The lowest optical vibration's kinetic energy is 42% Cu, 35% Se and 19% Ga, and the highest one's 83% P and 16% Ga."], "on_the_method": {"known_error": "In our tests against measurements, in r²SCAN, electronic permittivities over 5, in transition metals' compounds, were typically 16% too high (12 crystals), and static ones under 20 in those compounds were 13% off (10, mostly measured at room temperature)."}}, "run_times": {"this_property": ["r²SCAN DFPT Γ-point phonons, permittivity and Born charges with their ground state (8 atoms, 128 k-points, 128-point k-mesh for the density and further k-points of its own for the field's response): 39 s on 16 vCPUs (AMD EPYC)."]}}